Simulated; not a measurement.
{"formula": "AlSb", "space_group": "F-43m", "property": "vacancy", "of": {"defect": "Sb vacancy", "charge": 0}, "method": {"name": "r²SCAN+rVV10 supercell, relaxed in a fixed cell", "program": "dft", "known_error": "In 25 pure metals the vacancy's energy was 0.3 eV from the measured one on average and up to 1.1 eV off, and five vacancies other than O's in compounds with a gap were 0.2 to 1.1 eV too low; no alloy or metallic compound was checked, and of magnetic compounds only two oxides, whose O vacancies were 0.3 and 0.9 eV too high."}, "notes": ["It is in a supercell of 64 atoms that repeats every 12.3 Å.", "In the compound the chemical potential of Sb is at most its element's, and wherever it is lower, the vacancy costs less by as much.", "Only the neutral defect was calculated, though in a crystal with a gap a charged one may cost less.", "The values leave out spin–orbit coupling.", "The remaining notes are on the crystal's structure and ground state.", "The gap in r²SCAN+rVV10 is typically 20 to 30% too narrow, by our tests.", "With spin–orbit coupling a gap in r²SCAN+rVV10 is usually too narrow, so it needn't be nearer the real one than the gap without."], "structure": {"cell": {"a": 6.159}, "sites": [["Al", "4a", 0, 0, 0], ["Sb", "4c", 0.25, 0.25, 0.25]], "relaxed_in": "r²SCAN+rVV10", "starting_structure": "a measured one from the Crystallography Open Database"}, "values": {"formation_energy_with_its_atom_put_in_its_element_eV": 4.19, "the_same_with_no_atom_moved_eV": 4.6, "element_as": "rhombohedral Sb (space group R-3m)", "change_of_net_moment_muB": 1.0}, "ground_state": {"method": "r²SCAN+rVV10", "program": "dft", "energy_above_hull_meV_per_atom": 0, "magnetic_order": "none"}, "notes_on_the_results": {"notes": ["Relaxing moves the nearest atoms: 4 Al by 0.37 Å inwards on average.", "The crystal's gap in r²SCAN+rVV10 is 1.44 eV, and the vacancy leaves 1.0 electrons in it, about 0.6 eV above the valence band (from 0.5 to 1.0 eV in this cell), and 5.0 empty states in it, about 1.0 eV above the valence band (from 0.5 to 1.3 eV in this cell).", "A learned potential (PET-OMat) gave DFT its first guess, and found no other low minimum by pushing the atoms around this vacancy. From the undistorted crystal, DFT reached the same energy."]}, "run_times": {"this_property": ["The learned potential PET-OMat, relaxations of a supercell with a vacancy (63 atoms, 1 defect position): 45 s on 16 vCPUs (AMD EPYC).", "r²SCAN+rVV10 relaxation in a fixed cell, 5 runs (4 k-points): from 64 s (64 atoms, 3 steps) to 2.5 min (63 atoms, spin-polarised, 2 steps) on 16 vCPUs (AMD EPYC), summing to 7.7 min.", "r²SCAN+rVV10 single point, 6 runs (63 atoms, spin-polarised): from 43 s (4 k-points) to 2.9 min (3×3×3 k-mesh) on 16 vCPUs, summing to 12 min.", "r²SCAN+rVV10 single point, 2 runs (2 atoms): 2 s (128 k-points) and 2 s (864 k-points) on 4 vCPUs (AMD EPYC).", "Together these used 5.3 vCPU-hours.", "Its runs, timed or not, include those on the perfect crystal, but not any shared ones behind its element's energy."]}}